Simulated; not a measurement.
{"formula": "FeHfCl6", "space_group": "C2/c", "property": "band gap", "method": {"name": "HSE06, without phonons or spin–orbit coupling, but for the values that name the coupling", "program": "dft", "known_error": "In our tests on 44 magnetic insulators of 3d metals, HSE06 missed the measured gap, mostly an edge of absorption, by 0.7 eV on average, and was usually too wide."}, "notes": ["Those differ slightly, which adds to the error of any difference between the runs, and can by itself fail a check.", "HSE06's band edges were sought on its k-mesh, at points where the ground state's bands lie at or near their edges, and where its own levels pointed to a narrower gap. So a place that symmetry doesn't fix is usually taken from those bands, and is only rough.", "Excitations within a partly filled d shell can absorb light far below this gap.", "That is with the moments along c, and is only an estimate, since a magnet's band edges may be other states in the two methods.", "Coordinates of k are in the reciprocal axes of the conventional cell.", "The remaining notes are on the crystal's structure and ground state.", "The crystal's structure is within 0.1 Å of space group P-31c.", "r²SCAN+U+rVV10 can choose the wrong magnetic order, or give one to a crystal that really has none.", "With a U, an order of the d orbitals can distort a crystal far more than it really does."], "caution": "Some of these results are doubtful; see the notes after them.", "values": {"band_gap_eV": 3.6, "gap_type": "indirect, but nearly direct", "valence_top_at": "near k = (0.44, 0, −0.25)", "conduction_bottom_at": "near k = (0.58, 0, 0.17)", "least_direct_gap_eV": 3.62, "least_direct_gap_at": "near k = (0.58, 0, 0.17)", "band_gap_with_spin_orbit_eV": 3.59, "sizes_of_the_largest_moments_within_atomic_spheres_μB": {"Fe": 3.62}}, "structure": {"cell": {"a": 6.262, "b": 10.839, "c": 11.688, "beta": 90.21}, "sites": [["Fe", "4e", 0, 0.0005, 0.25], ["Hf", "4e", 0, 0.3363, 0.25], ["Cl", "8f", 0.1467, 0.1691, 0.3695], ["Cl", "8f", 0.1721, 0.4893, 0.3724], ["Cl", "8f", 0.1773, 0.1581, 0.8695]], "relaxed_in": "r²SCAN+U+rVV10 (U = 2.5 eV on Fe)", "starting_structure": "a measured one from the Crystallography Open Database"}, "ground_state": {"method": "r²SCAN+U+rVV10", "program": "dft", "energy_above_hull_meV_per_atom": 0, "band_gap_eV": 3.03, "band_gap_with_spin_orbit_eV": 3.02, "magnetic_order": "antiferromagnetic", "kind_of_order_is_decided_in_this_method": false}, "notes_on_the_results": {"notes": ["At their nearest, the two edges' k-points lie 0.27 Å⁻¹ apart.", "HSE06's state is the lower of two that were found with the d or f orbitals filled differently, by 2 meV per atom.", "The gap with spin–orbit coupling is HSE06's, less the 0.01 eV that the coupling takes from the gap in r²SCAN+U+rVV10 on this structure.", "The remaining notes are on the crystal's structure and ground state.", "The crystal's relaxation began in space group P-31c with 16 atoms in the primitive cell, and didn't keep that symmetry.", "The magnetic order is undecided, since the lowest states are too close to rank with confidence."]}, "run_times": {"this_property": ["HSE06 single point with band energies (16 atoms, 18 k-points, bands at 7 k-points, spin-polarised): 2.0 min on 16 vCPUs (AMD EPYC).", "PBEsol+U single point, 2 runs (16 atoms, 12 k-points, spin-polarised): 15 to 32 s each on 4 vCPUs.", "PBEsol+U search for the lowest filling of the orbitals (16 atoms, 12 k-points, spin-polarised, light settings): 7.8 min on 4 vCPUs (Intel Xeon).", "HSE06 single point with band energies (16 atoms, 18 k-points, bands at 7 k-points, spin-polarised): 9.3 min on 16 vCPUs (AMD EPYC).", "Together these used 3.6 vCPU-hours."]}}